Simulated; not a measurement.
{"formula": "La3Ir4Ga7", "space_group": "C2/m", "property": "plasma frequency and Fermi velocity", "method": {"name": "r²SCAN", "program": "The DFT code and BoltzTraP2 26.3.1", "known_error": "In our tests on 28 metals, its plasma frequencies missed the measured ones by 13% in the median and were mostly too high, most of all in the magnets Fe and FeSn, at 1.7 and 2.6 times the measured."}, "notes": ["BoltzTraP2 interpolated the bands from 574 irreducible k-points. The sums over the Fermi surface are at 300 K, without spin–orbit coupling. The plasma frequency is Drude's, unscreened. All electrons are taken to have one mean free path λ, which isn't calculated. Correlations that make electrons heavier are left out."], "structure": {"cell": {"a": 16.186, "b": 4.302, "c": 9.334, "beta": 123.49}, "sites": [["La", "2a", 0, 0, 0], ["La", "4i", 0.3057, 0, 0.2855], ["Ir", "4i", 0.1108, 0, 0.8372], ["Ir", "4i", 0.3412, 0, 0.7116], ["Ga", "2c", 0, 0, 0.5], ["Ga", "4i", 0.1638, 0, 0.4321], ["Ga", "4i", 0.3309, 0, 0.9758], ["Ga", "4i", 0.4937, 0, 0.7045]], "relaxed_in": "r²SCAN", "starting_structure": "a calculated one from the Alexandria database"}, "values": {"plasma_frequency_eV": 3.2, "rms_fermi_velocity_1e5_m_per_s": 4.1, "resistivity_times_mean_free_path_1e-16_ohm_m2": 20.8, "lowest_plasma_frequency_eV": 2.19, "highest_plasma_frequency_eV": 4.35, "resistivity_times_mean_free_path_along_best_axis_1e-16_ohm_m2": 11.9, "resistivity_times_mean_free_path_along_worst_axis_1e-16_ohm_m2": 41.9}, "ground_state": {"method": "r²SCAN", "program": "dft", "energy_above_hull_meV_per_atom": 94, "magnetic_order": "none"}, "notes_on_the_results": {"notes": ["The plasma frequency is 4.35 eV along b, 2.65 at 5° from the normal to the bc plane and 2.19 at 5° from c, with a root mean square of 3.20. On their own k-mesh, these sums have 0.45 states per eV and atom at the Fermi level.", "The resistivity times λ is 11.9 × 10⁻¹⁶ Ω m² along b, 27.7 normal to the bc plane and 41.9 along c, with a harmonic mean of 20.8."]}, "run_times": {"this_property": ["r²SCAN single point with band energies, 5 runs (14 atoms, 189 k-points): from 21 s (bands at 85 k-points) to 62 s (bands at 574 k-points) on 16 vCPUs, summing to 3.6 min.", "BoltzTraP2, band interpolation and Boltzmann transport, 3 runs (14 atoms, 9 bands): from 3 s (85 irreducible k-points) to 4 s (574 irreducible k-points) on 4 vCPUs (AMD EPYC), summing to 10 s.", "Together these used 58 vCPU-minutes."]}}